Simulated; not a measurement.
{"material": "amorphous Mg₃₉Al₃₇Hf₂₄ oxide", "nominal_atomic_percent": {"Al": 15.26, "Hf": 9.9, "Mg": 16.08, "O": 58.76}, "how_its_cells_were_made": "The learned potential PET-MAD-S 1.6 cooled 6 melts of about 102 atoms (starting temperature 3600 to 4400 K) at 79 to 98 K/ps, with its pressure corrected to DFT's, to 45% of their starting temperature, and then to 300 K in a few ps. VASP, in r²SCAN+rVV10 without spin, then relaxed each glass's atoms and volume at 0 K. Springs kept the hot anions from pairing. So fast a quench leaves more disorder than a real glass has, and the composition may really crystallise or unmix.", "cell": "Number 1 of 6. One cell's values scatter about the glass's.", "atoms_in_the_cell": {"Al": 16, "Hf": 10, "Mg": 16, "O": 60}, "structure": {"method": "A learned potential's quench, last relaxed in r²SCAN+rVV10 by our DFT code.", "cubic_cell_side_angstrom": 10.468, "positions_angstrom": {"Al": [[7.77, 7.8, 2.92], [7.96, 7.04, 6.14], [5.56, 2.83, 4.75], [9.26, 3.62, 7.95], [0.06, 3.75, 4.59], [3.0, 6.94, 7.86], [6.69, 9.21, 0.37], [10.38, 7.28, 4.04], [6.55, 6.32, 0.52], [3.92, 7.83, 10.25], [10.04, 0.43, 4.32], [7.78, 0.69, 2.16], [4.34, 0.2, 4.49], [0.27, 0.2, 1.83], [0.8, 1.75, 6.94], [7.81, 3.71, 2.55]], "Hf": [[2.95, 9.89, 7.22], [3.4, 10.36, 1.26], [2.2, 5.15, 3.33], [0.52, 3.02, 0.94], [5.93, 9.54, 7.77], [5.91, 2.31, 7.56], [0.71, 7.33, 1.28], [5.05, 6.9, 5.5], [0.89, 9.62, 9.51], [3.32, 2.18, 9.33]], "Mg": [[8.77, 0.69, 9.41], [7.78, 4.16, 5.41], [7.24, 9.47, 4.92], [8.69, 7.63, 9.08], [2.2, 8.8, 4.31], [8.38, 1.24, 6.53], [2.22, 2.02, 3.96], [3.36, 5.07, 0.47], [0.31, 6.08, 6.37], [5.01, 2.71, 2.03], [5.35, 5.56, 2.89], [6.16, 5.19, 8.08], [10.22, 8.96, 6.83], [3.02, 4.2, 6.62], [8.89, 5.11, 0.04], [1.16, 5.39, 9.29]], "O": [[2.2, 2.55, 7.61], [2.05, 3.81, 4.96], [8.6, 7.61, 4.62], [4.42, 1.85, 3.79], [9.15, 3.65, 1.28], [9.74, 4.24, 6.37], [0.66, 9.83, 3.47], [0.03, 9.24, 0.84], [4.24, 8.47, 8.49], [9.42, 1.02, 2.74], [10.43, 1.19, 0.13], [10.19, 6.72, 10.09], [7.18, 0.69, 8.0], [4.84, 6.51, 0.66], [2.41, 8.59, 0.53], [0.72, 7.96, 5.47], [7.62, 0.2, 0.49], [7.44, 9.63, 3.01], [6.9, 2.17, 2.3], [6.68, 8.24, 6.43], [2.8, 0.32, 5.37], [4.72, 3.24, 6.22], [4.45, 5.99, 7.25], [9.53, 7.27, 2.44], [2.9, 6.44, 9.59], [2.2, 3.54, 10.23], [8.88, 3.68, 3.94], [9.26, 7.12, 7.25], [6.21, 7.21, 3.76], [5.63, 10.37, 5.6], [1.04, 0.06, 7.33], [4.94, 9.24, 0.47], [1.75, 8.35, 8.11], [10.13, 4.12, 9.36], [0.31, 1.85, 5.18], [7.48, 3.58, 7.99], [7.01, 5.08, 1.64], [6.28, 4.12, 3.87], [3.6, 8.3, 5.98], [4.89, 3.42, 8.91], [7.0, 2.3, 5.69], [9.56, 9.46, 8.7], [9.69, 1.9, 7.78], [6.96, 8.68, 9.18], [0.32, 5.56, 4.4], [1.44, 5.39, 1.3], [3.85, 5.91, 4.33], [1.84, 5.64, 7.41], [7.29, 7.77, 1.17], [3.76, 9.71, 3.13], [9.0, 10.21, 5.55], [6.86, 5.7, 6.2], [3.86, 4.33, 2.21], [1.83, 1.11, 1.89], [4.28, 1.58, 0.64], [7.37, 5.97, 9.49], [0.98, 3.35, 2.89], [1.67, 7.25, 3.11], [4.52, 0.72, 7.93], [2.55, 0.29, 9.54]]}}, "density": {"method": "The volume that VASP's r²SCAN+rVV10 gave after the learned potential's quench.", "known_error": "It was 4% from the measured density (root mean square) in 45 oxide glasses and dense films.", "g_per_cm3": 5.16}, "thermal_conductivity": {"method": "Calculated by the harmonic theory of Allen and Feldman, in r²SCAN+rVV10 without spin, by our plane-wave PAW DFT code. That relaxed the cell's atoms again at its volume, to 0.003 eV/Å, and found its force constants by perturbation theory, at 500 eV and Γ. They were interpolated to 4×4×4 wavevectors, with the long-ranged forces of the Born charges. A mode's diffusivity sums its couplings to the others by the heat flux, and we gave that sum's delta function a Gaussian's standard deviation of 1.3 meV, which is four spacings of the lower half of the modes. The modes have Bose–Einstein statistics, and the structure is frozen at every temperature. Anharmonicity, the long free paths of sound waves, any electrons' heat and a film's interfaces are left out.", "known_error": "It usually reads low, and it failed its check on films. For about 55 bulk oxide glasses at room temperature, it gave a median 0.8 of the measured value, and 0.65 to 1.1 for eight in ten. About a quarter of those were measured as diffusivities, which we multiplied by our own heat capacities. For 19 oxide and nitride films the median was 0.8 too, but that range was 0.5 to 1.6, and it predicted the changes between one laboratory's films no better than assuming none. In–Zn and In–Ga–Zn oxides read 0.45 to 0.75, and no oxide of Hf or Zr could be checked. Other temperatures are nearly unchecked, and the cold values can be much lower still, as Si₃N₄'s was at 100 K.", "at_300_k_w_per_m_k": 1.08, "along_x_y_and_z_at_300_k_w_per_m_k": [1.08, 1.05, 1.1], "by_temperature_w_per_m_k": {"100 K": 0.431, "150 K": 0.671, "200 K": 0.852, "250 K": 0.982, "300 K": 1.08, "400 K": 1.19, "500 K": 1.26, "600 K": 1.3}}, "dielectric_response": {"method": "Perturbation theory in r²SCAN+rVV10 by our DFT code, on a shifted 2×2×2 mesh, with the ions' part from the harmonic modes at Γ. One soft mode can dominate that part in a cell.", "known_error": "These weren't themselves checked against measurements. In 356 oxide cells both constants were a median 2% above those of a method in VASP, whose static constant erred by about 25% against measured oxides. That one was 1.6 to 1.8 times too high for five of nine films with much La or Zr, and only 0.4 to 0.6 of the four highest measured constants, those of Nb₂O₅, SrTa₂O₆, LaLuO₃ and a bismuth borate.", "electronic_dielectric_constant": 3.3, "static_dielectric_constant": 13.0, "mean_born_charges_e": {"Al": 2.76, "Hf": 4.53, "Mg": 2.08, "O": -2.05}}, "run_times": ["r²SCAN+rVV10 relaxation, perturbation theory with a field and Allen–Feldman sums in our DFT code (102 atoms): 517 s on 16 vCPUs (AMD EPYC)."]}